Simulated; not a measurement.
{"molecule": "AuI", "what": "How gold monoiodide ionises, takes up an electron and breaks into ions, in the gas", "formula": "AuI", "about": "Each species is calculated as one molecule in vacuum, in its lowest form found. Molecules are chosen to fill series, and some have never been made.", "series": ["The ions of MI, in the gas", "The ions of AuX, in the gas", "The ions of AuIₙ, in the gas", "Ions by the loss of I from MI, in the gas", "Ions by the loss of X from AuX, in the gas", "Ions by the loss of I from AuIₙ, in the gas"], "method": {"program": "PySCF 2.15.1, with density fitting. Our own code converges most of its orbitals, by direct minimisation, moves the atoms, and does some of its sums in a faster order.", "structures": "Relaxed in ωB97X-D3(BJ) and def2-TZVP (def2-SVP on C and H past 12 atoms), with core potentials beyond Kr, and with diffuse s and p functions for an anion. Differences of its forces gave the harmonic vibrations. Hirshfeld's charges and spins rest on spherical, spin-restricted Hartree–Fock atoms in their ground configurations, with fractional fillings.", "search": "A neutral's shapes, conformers and spins were searched with the learned potential OrbMol-v2, and then with DFT. Each ion was relaxed in its likely spins, first in def2-SVP, from the neutral's structure, from forms that the potential proposed and, with up to 8 atoms, from stretched and bent ones. It's the lowest form that any start reached, even if its bonds changed. Other isomers weren't searched for, and may lie lower.", "energies": "Differences of single points on those structures, with all electrons and scalar relativity (X2C), in x2c-TZVPPall with diffuse s, p and d functions (on H, x2c-TZVPall with a diffuse s). Each electronic state is the lowest found in ωB97X-D3(BJ), and the other methods start from it. Open shells are unrestricted, and so is a singlet where that was found to lower it. The main method is ωB97M-V, whose VV10 term is added after convergence, and B2GP-PLYP is a double hybrid. Each species has the spin that is lowest in ωB97M-V, unless all three other functionals put another lower. PBE0, and r²SCAN more so, tend to spread a hole or an extra electron too widely, which makes such ions too stable. An anion counts only if it holds its electron, in ωB97M-V and at its own structure, since the energy of one that doesn't depends on the basis.", "CCSD(T)": "On BHandHLYP's determinant of the same state, in x2c-QZVPPall with diffuse s to f functions (on H, x2c-TZVPPall with diffuse s and p). The empty orbitals are cut to the natural ones with fillings over about 10⁻⁴, and MP2 adds the rest. The valence is correlated, with the outer core of groups 1 to 12 and the filled d shell of groups 13 and 14. It isn't extrapolated to a complete basis.", "shared_terms": "Every method's value includes the same spin–orbit shift, from two-component X2C with Boettger's screening, in a split-valence basis, with 30% exact and 70% non-collinear Slater exchange, whose spin part is scaled where a transition metal's spin would otherwise change. In tests that scaling itself lowered a state by up to 0.14 eV (2% of an ionisation energy), and which states had it isn't recorded. The shift can also miss much of a degenerate level's lowering, which matters most in small radicals of heavy metals. Adiabatic values and thresholds are for 0 K, with the same unscaled zero-point energies. Vertical ones have none. An affinity is positive where the anion lies below the neutral.", "neutrals_whose_search_was_refined_in_PBE0-D3(BJ)_in_dft": ["AuI"]}, "checks_against_measurements": ["On 24 measured vertical ionisation energies of transition metals' compounds (d⁰ and d¹⁰ halides and oxides, metallocenes and two carbonyls), ωB97M-V is off by a mean of 0.22 eV (2.3%), which passes the limit of 5% that was set beforehand, as do its trends. It had no case like this one, so this counts as unchecked.", "On 23 measured adiabatic ionisation energies of transition metals' compounds (small oxides, carbonyls, Cp compounds and three monofluorides), ωB97M-V is off by a mean of 0.22 eV (2.9%), which passes the limit of 5% that was set beforehand, as do its trends. It had no case like this one, so this counts as unchecked.", "On 36 measured adiabatic electron affinities of transition metals' compounds (mostly oxides and carbonyls, with only two halides), ωB97M-V is off by a mean of 0.20 eV (9.8%), which passes the limit of 12% that was set beforehand, as do its trends. It had no case like this one, so this counts as unchecked.", "On 14 measured vertical detachment energies (two thirds of them of metal halides' closed-shell anions), ωB97M-V is off by a mean of 0.13 eV (2.7%), but that is too few to judge. It gave no value for 1 more. Its mean signed error is -2.0%, and its largest is 0.22 eV. Its differences between related molecules are 17% off, and 5 of the 5 that are clearly not zero have the right sign. The other methods' mean errors are PBE0-D3(BJ) 11.1% on 14, r²SCAN-D4 15.0% on 14, B2GP-PLYP-D3(BJ) 5.4% on 14, CCSD(T) 1.2% on 14.", "On 16 measured thresholds of dissociative ionisation (of halomethanes, three hydrides and three carbonyls), ωB97M-V is off by a mean of 0.25 eV (2.1%), which passes the limit of 3% that was set beforehand, as do its trends. It had no case like this one, so this counts as unchecked.", "Vertical affinities and the other thresholds have no check of their own."], "check_of_the_search": "120 of these molecules, of up to 25 atoms, were drawn at random and calculated again from other starts, with twice the search. Of 63 main-group ones, 59 kept their ionisation energies and adiabatic affinity within 0.05 eV (about 0.5% of an ionisation energy), and in 1 a value changed by over 0.2 eV or only one search found the ion. Of 57 with a transition metal, 54 kept their ionisation energies and adiabatic affinity within 0.05 eV (about 0.5% of an ionisation energy), and in none a value changed by over 0.2 eV or only one search found the ion.", "check_in_a_second_code": "Psi4 1.11 repeated ωB97M-V's single points for 56 small molecules drawn at random, from its own first guess and with no search for the electronic state. Of 99 adiabatic ionisation energies and affinities, 88 agree within 0.02 eV (about 0.2% of an ionisation energy, or 1% of an affinity), and 9 differ by over 0.1 eV. In 8 of those Psi4's total energies are the higher, as they would be if it stopped in a higher state. The median difference is 0.3 meV. ", "doubts": ["ωB97X-D3(BJ)'s bonds from iodine to heavy atoms are often 1 to 2% shorter than PBE0-D3(BJ)'s, and probably too short and stiff. We estimate that this lowers every method's vertical affinity and detachment energy by about 0.05 eV for each iodine, and by up to 0.3 eV (10 to 17%) in SnI4.", "Some of these results are doubtful; see the notes after them."], "ionisation": {"vertical_ionisation_energy": {"eV": {"ωB97M-V": 8.92, "PBE0-D3(BJ)": 9.01, "r²SCAN-D4": 9.04, "B2GP-PLYP-D3(BJ)": 9.03, "CCSD(T)": 9.04}, "agreement": "They agree on its sign, and span 0.12 eV (1% of ωB97M-V's).", "of_which_eV": {"spin–orbit": -0.35}}, "adiabatic_ionisation_energy": {"eV": {"ωB97M-V": 8.92, "PBE0-D3(BJ)": 9.01, "r²SCAN-D4": 9.04, "B2GP-PLYP-D3(BJ)": 9.03, "CCSD(T)": 9.04}, "agreement": "They agree on its sign, and span 0.12 eV (1% of ωB97M-V's).", "of_which_eV": {"zero-point": 0.0, "spin–orbit": -0.35}}, "the_ion's_relaxation_from_the_neutral's_structure_in_ωB97M-V_eV": 0.0, "the_orbital_that_is_emptied_in_ωB97M-V": {"percent_on": {"I 5p": 92, "Au 5d": 7}, "rms_radius_Å": 1.6, "without_that_electron_it_is_a": "doublet"}}, "attachment": {"vertical_electron_affinity": {"eV": {"ωB97M-V": 1.85, "PBE0-D3(BJ)": 1.94, "r²SCAN-D4": 2.09, "B2GP-PLYP-D3(BJ)": 1.92, "CCSD(T)": 1.96}, "agreement": "They agree on its sign, and span 0.24 eV (13% of ωB97M-V's).", "of_which_eV": {"spin–orbit": 0.01}}, "adiabatic_electron_affinity": {"eV": {"ωB97M-V": 2.0, "PBE0-D3(BJ)": 2.08, "r²SCAN-D4": 2.22, "B2GP-PLYP-D3(BJ)": 2.06, "CCSD(T)": 2.08}, "agreement": "They agree on its sign, and span 0.22 eV (11% of ωB97M-V's).", "of_which_eV": {"zero-point": 0.0, "spin–orbit": 0.01}}, "anion's_vertical_detachment_energy": {"eV": {"ωB97M-V": 2.09, "PBE0-D3(BJ)": 2.18, "r²SCAN-D4": 2.34, "B2GP-PLYP-D3(BJ)": 2.17, "CCSD(T)": 2.21}, "agreement": "They agree on its sign, and span 0.25 eV (12% of ωB97M-V's).", "of_which_eV": {"spin–orbit": 0.0}}, "the_ion's_relaxation_from_the_neutral's_structure_in_ωB97M-V_eV": -0.15, "the_extra_electron's_orbital_in_the_relaxed_anion_in_ωB97M-V": {"percent_on": {"Au 6s": 61, "I 5p": 25, "beyond the free atoms' filled and partly filled shells": 9}, "rms_radius_Å": 2.4, "without_that_electron_it_is_a": "singlet"}}, "breaking": {"a_threshold_is": "The least energy that an electron has to bring, for two parts at rest in their lowest forms. An ion can appear later than that, since no barrier or rate of breaking is calculated, and attachment happens only at the molecule's resonances, which aren't calculated either. A negative threshold means that the step gives out energy. To break a bond into neutrals or an ion pair, an electron usually has to excite the molecule first, which can take several eV more than the energy given. Only the breaks that are listed were calculated, and another, such as one within a ligand or the loss of H2 or HX, may need less.", "breaks": [{"parts": [{"species": "Au", "name": "gold atom", "spins": {"Au": "doublet", "Au⁺": "singlet", "Au⁻": "singlet"}, "in_ωB97M-V_eV": {"adiabatic ionisation energy": 8.91, "adiabatic electron affinity": 1.87}}, {"species": "I", "name": "iodine atom", "spins": {"I": "doublet", "I⁺": "triplet", "I⁻": "singlet"}, "in_ωB97M-V_eV": {"adiabatic ionisation energy": 10.32, "adiabatic electron affinity": 2.92}}], "thresholds": [{"bond dissociation energy at 0 K": "AuI → Au + I", "eV": {"ωB97M-V": 2.24, "PBE0-D3(BJ)": 2.34, "r²SCAN-D4": 2.44, "B2GP-PLYP-D3(BJ)": 2.32, "CCSD(T)": 2.31}, "agreement": "They agree on its sign, and span 0.20 eV (9% of ωB97M-V's).", "of_which_eV": {"zero-point": -0.01, "spin–orbit": -0.24}}, {"dissociative ionisation": "e⁻ + AuI → Au⁺ + I + 2 e⁻", "eV": {"ωB97M-V": 11.15, "PBE0-D3(BJ)": 11.62, "r²SCAN-D4": 12.04, "B2GP-PLYP-D3(BJ)": 11.55, "CCSD(T)": 11.47}, "agreement": "They agree on its sign, and span 0.89 eV (8% of ωB97M-V's).", "of_which_eV": {"zero-point": -0.01, "spin–orbit": -0.21}, "dissociation_energy_of_AuI⁺_into_these_in_ωB97M-V_eV": 2.23}, {"dissociative ionisation": "e⁻ + AuI → Au + I⁺ + 2 e⁻", "eV": {"ωB97M-V": 12.57, "PBE0-D3(BJ)": 12.7, "r²SCAN-D4": 12.83, "B2GP-PLYP-D3(BJ)": 12.58, "CCSD(T)": 12.56}, "agreement": "They agree on its sign, and span 0.27 eV (2% of ωB97M-V's).", "of_which_eV": {"zero-point": -0.01, "spin–orbit": -0.44}, "dissociation_energy_of_AuI⁺_into_these_in_ωB97M-V_eV": 3.65}, {"dissociative attachment": "e⁻ + AuI → Au⁻ + I", "eV": {"ωB97M-V": 0.37, "PBE0-D3(BJ)": 0.28, "r²SCAN-D4": 0.18, "B2GP-PLYP-D3(BJ)": 0.18, "CCSD(T)": 0.03}, "agreement": "They leave its sign open, as one is within 0.05 eV of zero, and span 0.34 eV (92% of ωB97M-V's).", "of_which_eV": {"zero-point": -0.01, "spin–orbit": -0.26}, "dissociation_energy_of_AuI⁻_into_these_in_ωB97M-V_eV": 2.37}, {"dissociative attachment": "e⁻ + AuI → Au + I⁻", "eV": {"ωB97M-V": -0.68, "PBE0-D3(BJ)": -0.63, "r²SCAN-D4": -0.56, "B2GP-PLYP-D3(BJ)": -0.6, "CCSD(T)": -0.63}, "agreement": "They agree on its sign, and span 0.12 eV (18% of ωB97M-V's).", "of_which_eV": {"zero-point": -0.01, "spin–orbit": 0.07}, "dissociation_energy_of_AuI⁻_into_these_in_ωB97M-V_eV": 1.32}, {"ion pair": "e⁻ + AuI → Au⁺ + I⁻ + e⁻", "eV": {"ωB97M-V": 8.22, "PBE0-D3(BJ)": 8.65, "r²SCAN-D4": 9.04, "B2GP-PLYP-D3(BJ)": 8.64, "CCSD(T)": 8.53}, "agreement": "They agree on its sign, and span 0.82 eV (10% of ωB97M-V's).", "of_which_eV": {"zero-point": -0.01, "spin–orbit": 0.1}}]}], "notes": ["In ωB97M-V the lowest dissociative ionisation here is e⁻ + AuI → Au⁺ + I + 2 e⁻, at 11.15 eV. It's the lowest in the other methods too.", "In ωB97M-V the lowest dissociative attachment here is e⁻ + AuI → Au + I⁻, at -0.68 eV. It's the lowest in the other methods too."]}, "structures": [{"species": "AuI", "spin": "singlet", "in_ωB97X-D3(BJ)": {"parts": [{"part": "Au", "count": 1, "Hirshfeld_charge_e": 0.22}, {"part": "I", "count": 1, "distances_Å": {"Au–I": 2.491}, "Hirshfeld_charge_e": -0.22}], "zero_point_energy_eV": 0.014, "harmonic_wavenumbers_cm⁻¹": "219", "atoms_Å": "Au 0.000 0.000 0.000; I 0.426 1.012 2.236"}}, {"species": "AuI⁺", "spin": "doublet", "⟨S²⟩_in_ωB97M-V": 0.75, "spins_relaxed": ["doublet", "quartet"], "starts_relaxed": {"by DFT": 5}, "in_ωB97X-D3(BJ)": {"parts": [{"part": "Au", "count": 1, "Hirshfeld_charge_e": 0.55, "Hirshfeld_spin": 0.09}, {"part": "I", "count": 1, "distances_Å": {"Au–I": 2.503}, "Hirshfeld_charge_e": 0.46, "Hirshfeld_spin": 0.91}], "zero_point_energy_eV": 0.012, "harmonic_wavenumbers_cm⁻¹": "194", "atoms_Å": "Au 0.000 0.000 0.000; I 0.397 0.973 2.271"}}, {"species": "AuI⁻", "spin": "doublet", "⟨S²⟩_in_ωB97M-V": 0.76, "starts_relaxed": {"by DFT": 4}, "in_ωB97X-D3(BJ)": {"parts": [{"part": "Au", "count": 1, "Hirshfeld_charge_e": -0.43, "Hirshfeld_spin": 0.81}, {"part": "I", "count": 1, "distances_Å": {"Au–I": 2.657}, "Hirshfeld_charge_e": -0.57, "Hirshfeld_spin": 0.2}], "zero_point_energy_eV": 0.009, "harmonic_wavenumbers_cm⁻¹": "149", "atoms_Å": "Au 0.000 0.000 0.000; I 0.506 1.041 2.392"}}], "notes_on_the_results": {"doubts": ["The spin–orbit shift, which is only rough for a transition metal's ions, is 0.44 eV for e⁻ + AuI → Au + I⁺ + 2 e⁻ (and over 0.1 eV for the adiabatic ionisation energy, the vertical ionisation energy and 3 more thresholds)."]}, "run_times": ["ωB97X-D3(BJ) relaxations of a neutral species, with its vibrations, and its single points in four functionals and with spin–orbit coupling, and its ions at that structure, its Hartree–Fock orbitals and its dipole in small fields, in PySCF, 3 runs (1 to 2 atoms): 43 to 508 s each on 4 vCPUs (AMD EPYC, Intel Xeon).", "CCSD(T) in a quadruple-zeta basis, in PySCF, 3 runs (2 atoms): 121 to 269 s each on 8 vCPUs (AMD EPYC).", "ωB97X-D3(BJ) relaxations of a cation, with its vibrations, and its single points in four functionals and with spin–orbit coupling, in PySCF, 3 runs (1 to 2 atoms): 55 to 257 s each on 4 vCPUs (AMD EPYC).", "ωB97X-D3(BJ) relaxations of an anion, with its vibrations, and its single points in four functionals and with spin–orbit coupling, in PySCF, 3 runs (1 to 2 atoms): 39 to 214 s each on 4 vCPUs (AMD EPYC, Intel Xeon).", "CCSD(T) in a quadruple-zeta basis, in PySCF, 6 runs (1 atoms): 11 to 85 s each on 4 vCPUs (AMD EPYC)."]}